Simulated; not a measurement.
{"formula": "GeF3", "space_group": "R-3", "property": "elastic stiffness", "method": {"name": "r²SCAN, from the stresses under strains of about 1% with the atoms relaxed, at 0 K", "program": "dft", "known_error": "In our tests of r²SCAN on semiconductors and insulators without moments, the bulk modulus was typically 6% from the measured one (167 crystals), and the shear modulus 4%, mostly too high (57)."}, "notes": ["The constants are the independent ones, in Voigt's notation, with x along a and y in the plane of a and b.", "The first three moduli are a polycrystal's, as Hill's means of Reuss's and Voigt's bounds, and they give the sound speeds and the Debye temperature. The hydrostatic bulk modulus is a single crystal's, in the limit of zero pressure. The minimum conductivity is Cahill's estimate of what vibrations alone would carry in the same solid fully disordered, at high temperature, and isn't the crystal's.", "An elastically stable crystal can still have unstable vibrations.", "The remaining notes are on the crystal's structure and ground state.", "The gap of a halide in r²SCAN is typically 25 to 35% too narrow, by our tests."], "caution": "Some of these results are doubtful; see the notes after them.", "values": {"bulk_modulus_GPa": 20.6, "shear_modulus_GPa": 16.3, "young_modulus_GPa": 38.7, "poisson_ratio": 0.19, "elastically_stable": true, "elastic_constants_GPa": {"C11": 38.2, "C12": -1.6, "C13": 19.8, "C33": 54.4, "C44": 31.6, "C14": -15.9, "C15": -10.7}, "density_g_per_cm3": 3.96, "hydrostatic_bulk_modulus_GPa": 18.2, "bulk_modulus_bounds_GPa": [18.2, 23.0], "shear_modulus_bounds_GPa": [9.8, 22.8], "universal_anisotropy_index": 6.9, "bulk_over_shear_modulus": 1.26, "young_moduli_along_x_y_z_GPa": [19.0, 19.0, 33.0], "linear_compressibilities_along_x_y_z_per_TPa": [28.7, 28.7, -2.49], "longitudinal_sound_speed_km_per_s": 3.27, "transverse_sound_speed_km_per_s": 2.03, "mean_sound_speed_km_per_s": 2.24, "debye_temperature_K": 279, "minimum_lattice_thermal_conductivity_W_per_m_K": 0.72}, "structure": {"cell": {"a": 5.156, "c": 14.161}, "sites": [["Ge", "3a", 0, 0, 0], ["Ge", "3b", 0, 0, 0.5], ["F", "18f", 0.0084, 0.2897, 0.0738]], "relaxed_in": "r²SCAN", "starting_structure": "a calculated one from the Open Quantum Materials Database"}, "ground_state": {"method": "r²SCAN", "program": "dft", "energy_above_hull_meV_per_atom": 14, "magnetic_order": "none"}, "notes_on_the_results": {"notes": ["The crystal is so anisotropic that its polycrystal's shear modulus, and what follows from that, is only a rough guide.", "The remaining notes are on the crystal's structure and ground state.", "The crystal's relaxation began in space group P-1 with 8 atoms in the primitive cell, and ended within 0.03 Å of the higher symmetry of space group R-3."]}, "run_times": {"this_property": ["r²SCAN relaxation in a fixed cell for the elastic constants, 13 runs (8 atoms, 210 k-points): from 8 s (1 step) to 20 s (5 steps) on 16 vCPUs (Intel Xeon), summing to 3.0 min."]}}